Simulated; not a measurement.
{"formula": "Rb2Te2", "space_group": "Pbam", "property": "band gap", "method": {"name": "HSE06, without phonons or spin–orbit coupling, but for the values that name the coupling", "program": "dft", "known_error": "In our tests on 150 semiconductors to which it gave 1 to 4 eV, HSE06 missed the measured gap by 0.3 eV on average, and was up to about 1 eV too narrow in ionic ones."}, "notes": ["HSE06's band edges were sought on its k-mesh, at points where the ground state's bands lie at or near their edges, and where its own levels pointed to a narrower gap. So a place that symmetry doesn't fix is usually taken from those bands, and is only rough.", "The change that spin–orbit coupling makes to the gap is from HSE06 made self-consistent with it.", "Coordinates of k are in the reciprocal axes of the conventional cell."], "caution": "The crystal's structure or ground state is in some doubt; see the notes after the results.", "values": {"band_gap_eV": 1.64, "gap_type": "indirect", "valence_top_at": "Γ", "conduction_bottom_at": "near k = (0.2, 0, 0)", "least_direct_gap_eV": 1.74, "least_direct_gap_at": "near k = (0.15, 0, 0)", "band_gap_with_spin_orbit_eV": 1.59, "least_direct_gap_with_spin_orbit_eV": 1.68}, "structure": {"cell": {"a": 5.774, "b": 11.036, "c": 4.845}, "sites": [["Rb", "4g", 0.1679, 0.1344, 0], ["Te", "4h", 0.1432, 0.3959, 0.5]], "relaxed_in": "r²SCAN+rVV10", "starting_structure": "a calculated one from the Materials Project"}, "ground_state": {"method": "r²SCAN+rVV10", "program": "dft", "energy_above_hull_meV_per_atom": 0, "band_gap_eV": 1.16, "band_gap_with_spin_orbit_eV": 1.12, "magnetic_order": "none"}, "notes_on_the_results": {"notes": ["At their nearest, the two edges' k-points lie 0.22 Å⁻¹ apart.", "The remaining notes are on the crystal's structure and ground state.", "Only estimates put some other structures of this formula higher, so one may still be lower. They rest on stored DFT results in the DFT code's r²SCAN, shifted by a fit to the scale of the DFT code's r²SCAN+rVV10. Only the shift depends on structures that a learned potential relaxed."]}, "run_times": {"this_property": ["HSE06 single point with band energies, 2 runs (8 atoms): 7 s (18 k-points, bands at 2 k-points) and 32 s (64 k-points, bands at 5 k-points) on 16 vCPUs (AMD EPYC).", "HSE06+SOC single point with band energies (8 atoms, 18 k-points, bands at 2 k-points): 64 s on 16 vCPUs (AMD EPYC).", "Together these used 27 vCPU-minutes."]}}